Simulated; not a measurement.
{"formula": "MgCdTe2", "space_group": "P3m1", "property": "Seebeck coefficient against doping and temperature", "of": {"carriers": "electrons"}, "method": {"name": "Boltzmann equation at a constant relaxation time, on r²SCAN's bands with spin–orbit coupling and without rVV10", "program": "The DFT code and BoltzTraP2 26.3.1", "known_error": "In our only tests with gaps over 1 eV in r²SCAN, on three oxides and TiCoSb, whose gaps reach 2.2 eV, it fell short of all 14 measured coefficients, typically by a third."}, "notes": ["BoltzTraP2 interpolated the bands from 256 k-points that symmetry leaves distinct, and misses further points near the edges by about 2 meV.", "Each mass is that of one parabolic band with as many electrons and the same conductivity or Seebeck coefficient.", "The values without an axis are for grains of all orientations side by side.", "While one sign of carrier conducts, the coefficient depends on how the relaxation time changes with energy, and not on its length. The second set of values has scattering in proportion to the density of states, which in doped crystals missed measurements by more, nearly always falling short, and sometimes had the wrong sign.", "The highest power factor is sought among the dopings of 10¹⁷ to 10²¹ per cm³ that give the coefficient the carriers' own sign, and leave the Fermi level within 0.5 eV of the gap.", "Doping only moves the Fermi level in the static crystal's bands, which is crude at 10²¹ per cm³. Phonon drag and polarons are left out, and whether the crystal can be so doped or so heated isn't calculated.", "The remaining notes are on the crystal's structure and ground state.", "The gap in r²SCAN+rVV10 is typically 20 to 30% too narrow, by our tests.", "With spin–orbit coupling a gap in r²SCAN+rVV10 is usually too narrow, so it needn't be nearer the real one than the gap without."], "caution": "Some of these results are doubtful; see the notes after them.", "structure": {"cell": {"a": 4.405, "c": 7.344}, "sites": [["Mg", "1a", 0, 0, 0], ["Cd", "1b", "1/3", "2/3", 0.4666], ["Te", "1b", "1/3", "2/3", 0.841], ["Te", "1c", "2/3", "1/3", 0.2866]], "relaxed_in": "r²SCAN+rVV10", "starting_structure": "a calculated one from the Alexandria database"}, "values": {"net_doping_per_cm3": [1e+18, 1e+19, 1e+20, 1e+21], "seebeck_coefficient_microvolt_per_K": {"300 K": [-508, -313, -134, -30], "600 K": [-594, -397, -205, -59], "900 K": [-642, -445, -250, -86]}, "seebeck_coefficient_with_scattering_by_density_of_states_microvolt_per_K": {"300 K": [-443, -254, -106, -15], "600 K": [-550, -354, -170, -32], "900 K": [-600, -403, -212, -50]}, "seebeck_coefficient_by_axis_microvolt_per_K": {"a": {"300 K": [-512, -316, -136, -30], "600 K": [-596, -398, -206, -61], "900 K": [-644, -447, -252, -89]}, "c": {"300 K": [-496, -301, -128, -28], "600 K": [-588, -390, -201, -54], "900 K": [-634, -439, -245, -77]}}, "conductivity_over_relaxation_time_1e18_per_ohm_m_s": {"300 K": [0.083, 0.83, 8.0, 71], "600 K": [0.079, 0.79, 7.8, 70], "900 K": [0.076, 0.76, 7.5, 68]}, "conductivity_over_relaxation_time_by_axis_1e18_per_ohm_m_s": {"a": {"300 K": [0.095, 0.95, 9.3, 84], "600 K": [0.092, 0.92, 9.1, 83], "900 K": [0.09, 0.9, 8.9, 82]}, "c": {"300 K": [0.059, 0.58, 5.2, 45], "600 K": [0.052, 0.52, 5.0, 43], "900 K": [0.049, 0.49, 4.8, 41]}}, "undoped_seebeck_coefficient_microvolt_per_K": {"600 K": -622, "900 K": -430}, "undoped_seebeck_coefficient_with_scattering_by_density_of_states_microvolt_per_K": {"600 K": -791, "900 K": -550}, "undoped_seebeck_coefficient_by_axis_microvolt_per_K": {"a": {"600 K": -776, "900 K": -533}, "c": {"600 K": -223, "900 K": -152}}, "undoped_conductivity_over_relaxation_time_1e18_per_ohm_m_s": {"600 K": 4e-05, "900 K": 0.0048}, "undoped_conductivity_over_relaxation_time_by_axis_1e18_per_ohm_m_s": {"a": {"600 K": 4.3e-05, "900 K": 0.0052}, "c": {"600 K": 3.3e-05, "900 K": 0.0038}}, "undoped_carriers_of_each_sign_per_cm3": {"600 K": 380000000000000.0, "900 K": 4.7e+16}, "fermi_level_above_the_conduction_band_bottom_eV": {"300 K": [-0.08, -0.02, 0.06, 0.33], "600 K": [-0.23, -0.1, 0.03, 0.32], "900 K": [-0.39, -0.21, -0.01, 0.31]}, "conductivity_mass_in_electron_masses": {"300 K": [0.34, 0.34, 0.35, 0.4], "600 K": [0.36, 0.36, 0.36, 0.4], "900 K": [0.37, 0.37, 0.37, 0.41]}, "seebeck_mass_in_electron_masses": {"300 K": [1.1, 1.1, 1.1, 0.99], "600 K": [1.1, 1.1, 1.1, 1.0], "900 K": [1.1, 1.1, 1.1, 1.0]}, "highest_power_factor_over_relaxation_time_1e10_W_per_m_K2_s": {"300 K": 14, "600 K": 35, "900 K": 60}, "doping_at_that_power_factor_per_cm3": {"300 K": 9e+19, "600 K": 2e+20, "900 K": 4e+20}, "seebeck_coefficient_at_that_power_factor_microvolt_per_K": {"300 K": -145, "600 K": -147, "900 K": -149}, "gap_of_these_bands_eV": 1.29}, "ground_state": {"method": "r²SCAN+rVV10", "program": "dft", "energy_above_hull_meV_per_atom": 77, "magnetic_order": "none"}, "notes_on_the_results": {"notes": ["The bands have a gap of 1.29 eV, against a gap of 1.56 eV without spin–orbit coupling.", "Within 0.3 eV of their bottom, the conduction bands have minima at a point near k = (0.46, 0, 0.35) (6 valleys, in one spin–orbit branch), at a point near k = (0.45, 0, 0.37) (6 valleys, in one spin–orbit branch, 0.02 eV higher) and at Γ (one valley, 0.13 eV higher). Here k is in the reciprocal axes of the conventional cell. Valleys with a barrier of under 15 meV between them count as one. Where the coupling parts the spins, a valley that is named for a point may lie beside it.", "The undoped values hang on the gap, and the coefficient above all on the assumption that electrons and holes have the same relaxation time. At 600 and 900 K they hold only for a perfect crystal, since a real one's defects can outnumber so few carriers. At 600 K the coefficient can be tens of μV/K off, since the sums count no state over 18 kT from the Fermi level. At 300 K the gap is too wide for the sums to give them.", "The remaining notes are on the crystal's structure and ground state.", "Another structure of this formula, one from the Materials Project in space group R3m, lies 75 meV per atom below the crystal."]}, "run_times": {"this_property": ["r²SCAN single point, 2 runs (4 atoms): 7 s (75 k-points) and 10 s (375 k-points) on 4 vCPUs (AMD EPYC).", "r²SCAN single point with band energies, 3 runs (4 atoms, 75 k-points): from 7 s (bands at 31 k-points) to 13 s (bands at 69 k-points) on 4 vCPUs (AMD EPYC), summing to 29 s.", "r²SCAN+SOC single point with band energies (4 atoms, 75 k-points, bands at 44 k-points): 32 s on 4 vCPUs (Intel Xeon).", "r²SCAN+SOC single point with band energies, 2 runs (4 atoms, 75 k-points): 8 s (bands at 129 k-points) and 18 s (bands at 119 k-points) on 16 vCPUs.", "BoltzTraP2, band interpolation and Boltzmann transport (4 atoms, 12 bands, 256 irreducible k-points): 7 s on 4 vCPUs (AMD EPYC).", "BoltzTraP2, band interpolation and search for valleys (4 atoms, 12 bands, 256 irreducible k-points): 4 s on 4 vCPUs (AMD EPYC).", "Together these used 13 vCPU-minutes."]}}